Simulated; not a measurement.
{"formula": "ThSbTe", "space_group": "P4/nmm", "property": "Bader charges", "method": {"name": "r²SCAN+rVV10, with Bader's analysis of the density", "program": "our DFT code", "known_error": "In our tests on over 100 crystals, our DFT code's and VASP's mean charges of an element differed by 0.01 e in the median, and by about 0.3 e at most, in perchlorates, where our DFT code's match a calculation with all the electrons."}, "notes": ["A Bader charge is not an oxidation state: in a salt it's usually smaller, and in an alloy it also counts how the atoms share the space.", "Our own script averages the atoms' charges, and gives any maximum of the density on a bond between two like atoms of a non-metal or metalloid to those atoms.", "Electrons between the atoms, as in an electride, count as an atom's unless the density has a maximum there.", "The values leave out spin–orbit coupling."], "values": {"mean_charges_e": {"Th": 1.83, "Sb": -0.69, "Te": -1.14}, "mean_basin_volumes_Å3": {"Th": 23.6, "Sb": 29.2, "Te": 36.6}}, "structure": {"origin_choice": 2, "cell": {"a": 4.429, "c": 9.121}, "sites": [["Th", "2c", 0.25, 0.25, 0.2644], ["Sb", "2a", 0.75, 0.25, 0], ["Te", "2c", 0.25, 0.25, 0.63]], "relaxed_in": "r²SCAN+rVV10", "starting_structure": "a calculated one from the Materials Project"}, "ground_state": {"method": "r²SCAN+rVV10", "program": "our DFT code", "energy_above_hull_meV_per_atom": 0, "magnetic_order": "none"}, "run_times": {"this_property": ["Our DFT code, r²SCAN+rVV10 single point with Bader charges (6 atoms, 486 k-points): 19 s on 4 vCPUs (AMD EPYC)."]}}